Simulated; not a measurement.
{"formula": "BiRu2O6", "space_group": "P-31m", "property": "electric field gradients and quadrupole couplings", "method": {"name": "r²SCAN", "program": "dft", "known_error": "In our tests on 74 crystals, none a known magnet or with a U, 83 quadrupole couplings lay typically 10% from the measured ones, but small ones can be far off, and in four salts with nearly degenerate d orbitals Fe's Mössbauer splittings were mostly 1.6 to 3 times too large."}, "notes": ["The gradients are for atoms at rest. Vzz is the tensor's principal value of largest size. A coupling is the size of eQVzz/h, for the isotope's tabulated quadrupole moment Q (Stone, IAEA, INDC(NDS)-0833, 2021, and for Bi arXiv:2503.19488). The gradients are calculated with harder PAW data than usual, which can change the gradients at elements other than Bi by about a tenth.", "Spin–orbit coupling is left out, which can move the gradients at and beside Bi. In our tests it moved some heavy elements' by next to nothing, and Bi's in Bi₂Se₃ by over half.", "The gradients are those of the magnetic state, whose order, uneven filling of the orbitals or slight distortion can give a site a gradient or an asymmetry that the structure's symmetry forbids. Where it makes a site's atoms differ, the largest is given. An NQR line leaves out the hyperfine field of that order, which would split it.", "The remaining notes are on the crystal's structure and ground state.", "The ground state's two gaps alone don't show whether spin–orbit coupling has inverted the bands.", "The magnetic orders were compared without spin–orbit coupling, which is strong on Ru, and can change which is lowest.", "r²SCAN can choose the wrong magnetic order, or give one to a crystal that really has none."], "caution": "The crystal's structure or ground state is in some doubt; see the notes after the results.", "structure": {"cell": {"a": 5.198, "c": 4.924}, "sites": [["Bi", "1a", 0, 0, 0], ["Ru", "2d", "1/3", "2/3", 0.5], ["O", "6k", 0.3643, 0, 0.2838]], "relaxed_in": "r²SCAN", "starting_structure": "a calculated one from the Alexandria database"}, "values": {"sites": {"Bi": {"Vzz_1e21_V_per_m2": -12.8, "asymmetry": 0.0, "Vzz_axis": "along c", "isotope": "209Bi", "quadrupole_coupling_size_MHz": 130, "highest_NQR_line_MHz": 21.7}, "Ru": {"Vzz_1e21_V_per_m2": 2.89, "asymmetry": 0.0, "isotope": "101Ru", "quadrupole_coupling_size_MHz": 32.2, "highest_NQR_line_MHz": 9.65}, "O": {"Vzz_1e21_V_per_m2": -5.96, "asymmetry": 0.12, "isotope": "17O", "quadrupole_coupling_size_MHz": 3.69, "highest_NQR_line_MHz": 1.1}}}, "ground_state": {"method": "r²SCAN", "program": "dft", "energy_above_hull_meV_per_atom": 28, "magnetic_order": "antiferromagnetic"}, "notes_on_the_results": {"notes": ["By Löwdin's projections, Bi's p orbital along the axis of Vzz holds 0.52 electrons, and the two across it 0.48 each on average. These counts move charge from anions to cations, so they compare only between sites with like neighbours, and to about 0.03 electron. In our tests an imbalance of under 0.2 electron followed the gradient poorly.", "The remaining notes are on the crystal's structure and ground state.", "Without a U, the gap in r²SCAN of a compound with moments on an open d shell can be several times too narrow."]}, "run_times": {"this_property": ["r²SCAN single point with electric field gradients (18 atoms, 500 k-points, spin-polarised, 800 eV cutoff): 51 s on 16 vCPUs (AMD EPYC).", "r²SCAN single point (18 atoms, 500 k-points, spin-polarised): 31 s on 16 vCPUs (AMD EPYC).", "Together these used 22 vCPU-minutes."]}}